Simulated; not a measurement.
{"film": "amorphous Ga–Zn oxide (Ga:Zn = 1:5)", "defect": "none", "method": "Plane-wave PAW DFT in VASP 6.6.1, with the potentials In_d, Ga_d_GW, Zn, O and H, at 450 eV, in a periodic amorphous cell of about 72 metal atoms, made self-consistent at the one k-point (¼, ¼, ¼). Each run begins with a rough one in PBEsol, which in a charged cell gives a BRMIX warning, as it starts from neutral atoms. Every run is a single point at a structure that r²SCAN relaxed in our DFT code, in a cell that a learned potential had quenched. The O K edge is the absorption of X-rays by one O's 1s electron, in the dipole approximation, as the mean of three polarisations. The cell is made self-consistent, without spin, with a whole 1s electron or half of one taken from that O and from the cell, in the meta-GGA r²SCAN or LAK. With that density held, the empty levels are found at four special k-points. A line's energy is its level, plus the cost in total energy of the whole hole in the same functional, plus one constant for each method, which puts crystalline ZnO's highest peak at 537.6 eV, the median of seven published spectra, which span 1.1 eV. Lines are Gaussians, 1 eV wide at half height, and there are no vibrations or excitations of a second electron. Everything is for 528 to 548 eV. The edge is where the cross-section first reaches 0.25 Mb, the mean energy is weighted by it, and a peak is a maximum that stands out by 3% of the highest. An initial-state shift is the depth of r²SCAN's 1s level with no hole, less the mean in the perfect cell. The O were drawn at random. In, Ga and Zn count as bonded to O within 2.65, 2.35 and 2.5 Å, and to H within 2.45, 2.2 and 2.25, and H to O within 1.3.", "film's_making": "The film is modelled by 7 cubic, periodic and stoichiometric cells of 150 atoms, with no surface and no hydrogen of their own. A learned potential cooled each from a melt, at 30 K/ps from 1,900 to 700 K, at no pressure. Most compositions were cooled more slowly, but those like this one then tend to crystallise. 1 more of this film's cells was dropped for beginning to crystallise. r²SCAN relaxed the cells to zero pressure, though a cube keeps a shear stress of about 1 GPa, and aged them: it put a vacancy (neutral, and +2) or a proton at each O, or a hydride beside each metal atom, relaxed, undid that and relaxed again, and kept any form that was over 0.04 eV lower with no O–O or metal–metal bond. A wider search can still find lower ones. A sputtered or ALD film isn't made so, and its structure may differ.", "known_errors": "At three sites in r²SCAN with a whole hole, a 3×3×3 mesh in place of the four k-points changed the cross-section by 1% on average, and moved the edge and peaks by at most 0.1 eV, though a faint peak can come or go. No larger cell was tried, and no second code has repeated a spectrum.", "lab_check": "Six measured peaks of crystalline β-Ga₂O₃, In₂O₃ and Mg(OH)₂ were compared with our nearest ones. On the scale that we had fixed beforehand, from the highest peaks of ZnO and MgO, r²SCAN's with a whole hole were 1.0 eV off on average, or 30% of the peaks' spacing, which misses our bar of 15%. That matched different peaks of MgO, so after seeing the spectra we set the scale here on ZnO alone. On it the miss is 0.5 eV (15%) with a whole hole in either functional, which is no fresh test. Half a hole does as well on the oxides, but gives no separate first peak in the hydroxide. The heights weren't checked, and we found no measured spectrum of a film like these or of a defect.", "series": "O K edges: perfect cells of amorphous Ga–Zn oxide (Ga:Zn = 1:5)", "cell": {"name": "cell 7", "atoms": "Ga12 Zn60 O78", "side_Å": 12.29, "film's_density_g/cm³": 5.27}, "atoms": [{"O": "atom 89", "neighbours_(and_how_many_O_each_metal_has)": "Zn at 1.91 Å (4 O), Zn at 1.95 Å (4 O), Zn at 1.99 Å (4 O), Zn at 2.05 Å (4 O)", "initial-state_shift_in_r²SCAN_eV": 0.03, "cross-section_in_Mb_at_every_0.5_eV_from_528_eV": {"r²SCAN, whole hole": "0.00 0.00 0.00 0.00 0.00 0.01 0.03 0.08 0.17 0.33 0.51 0.71 0.99 1.17 1.07 0.96 0.91 0.94 0.92 0.82 0.77 0.70 0.61 0.53 0.46 0.46 0.47 0.46 0.45 0.40 0.35 0.34 0.37 0.40 0.43 0.43 0.43 0.36 0.28 0.28 0.32"}, "peaks_in_eV_(and_Mb)": {"r²SCAN, whole hole": "534.5 (1.17), 536.6 (0.95), 545.7 (0.43)", "r²SCAN, half a hole": "536.4 (1.14), 545.4 (0.54)", "LAK, whole hole": "534.3 (1.09), 536.6 (0.91), 545.7 (0.42)"}, "edge_eV": {"r²SCAN, whole hole": 532.28, "r²SCAN, half a hole": 532.16, "LAK, whole hole": 532.11}, "mean_energy_eV": {"r²SCAN, whole hole": 538.58, "r²SCAN, half a hole": 538.86, "LAK, whole hole": 538.5}}, {"O": "atom 128", "neighbours_(and_how_many_O_each_metal_has)": "Zn at 1.93 Å (4 O), Zn at 1.94 Å (4 O), Zn at 1.95 Å (4 O), Zn at 1.97 Å (4 O)", "initial-state_shift_in_r²SCAN_eV": -0.09, "cross-section_in_Mb_at_every_0.5_eV_from_528_eV": {"r²SCAN, whole hole": "0.00 0.00 0.00 0.00 0.00 0.00 0.01 0.05 0.13 0.25 0.39 0.55 0.64 0.69 0.83 1.01 1.21 1.33 1.17 0.97 0.86 0.77 0.79 0.79 0.69 0.61 0.56 0.45 0.36 0.32 0.31 0.29 0.27 0.26 0.25 0.26 0.29 0.30 0.30 0.30 0.31"}, "peaks_in_eV_(and_Mb)": {"r²SCAN, whole hole": "536.4 (1.33)", "r²SCAN, half a hole": "537.1 (1.37), 539.2 (1.06)", "LAK, whole hole": "536.4 (1.29)"}, "edge_eV": {"r²SCAN, whole hole": 532.49, "r²SCAN, half a hole": 532.33, "LAK, whole hole": 532.43}, "mean_energy_eV": {"r²SCAN, whole hole": 538.57, "r²SCAN, half a hole": 538.93, "LAK, whole hole": 538.5}}, {"O": "atom 75", "neighbours_(and_how_many_O_each_metal_has)": "Zn at 1.96 Å (4 O), Zn at 1.96 Å (4 O), Zn at 2.01 Å (4 O), Zn at 2.02 Å (4 O)", "initial-state_shift_in_r²SCAN_eV": -0.46, "cross-section_in_Mb_at_every_0.5_eV_from_528_eV": {"r²SCAN, whole hole": "0.00 0.00 0.00 0.00 0.00 0.02 0.08 0.19 0.33 0.52 0.75 0.81 0.85 0.89 0.77 0.63 0.57 0.65 0.79 0.89 0.85 0.75 0.66 0.62 0.58 0.54 0.53 0.51 0.48 0.49 0.49 0.48 0.45 0.45 0.48 0.47 0.44 0.41 0.40 0.39 0.36"}, "peaks_in_eV_(and_Mb)": {"r²SCAN, whole hole": "534.3 (0.89), 537.5 (0.89), 545.2 (0.49)", "r²SCAN, half a hole": "534.3 (0.95), 537.9 (0.94), 544.9 (0.58)", "LAK, whole hole": "534.2 (0.86), 537.5 (0.84), 545.2 (0.48)"}, "edge_eV": {"r²SCAN, whole hole": 531.71, "r²SCAN, half a hole": 531.63, "LAK, whole hole": 531.57}, "mean_energy_eV": {"r²SCAN, whole hole": 538.92, "r²SCAN, half a hole": 539.15, "LAK, whole hole": 538.86}}, {"O": "atom 127", "neighbours_(and_how_many_O_each_metal_has)": "Zn at 1.92 Å (4 O), Zn at 1.96 Å (4 O), Zn at 1.96 Å (4 O), Zn at 2.00 Å (4 O)", "initial-state_shift_in_r²SCAN_eV": 0.12, "cross-section_in_Mb_at_every_0.5_eV_from_528_eV": {"r²SCAN, whole hole": "0.00 0.00 0.00 0.00 0.00 0.00 0.02 0.08 0.21 0.39 0.55 0.72 0.81 0.90 0.91 0.82 0.77 0.76 0.85 1.04 1.08 0.94 0.74 0.59 0.51 0.41 0.35 0.40 0.46 0.48 0.47 0.42 0.38 0.42 0.44 0.40 0.36 0.35 0.36 0.36 0.35"}, "peaks_in_eV_(and_Mb)": {"r²SCAN, whole hole": "534.8 (0.92), 537.8 (1.09), 542.6 (0.48), 544.9 (0.44)", "r²SCAN, half a hole": "535.0 (0.85), 537.9 (1.29), 542.2 (0.60), 544.5 (0.55)", "LAK, whole hole": "534.7 (0.91), 537.8 (1.07), 542.6 (0.46), 544.9 (0.43)"}, "edge_eV": {"r²SCAN, whole hole": 532.1, "r²SCAN, half a hole": 531.86, "LAK, whole hole": 532.03}, "mean_energy_eV": {"r²SCAN, whole hole": 538.82, "r²SCAN, half a hole": 539.1, "LAK, whole hole": 538.76}}, {"O": "atom 72", "neighbours_(and_how_many_O_each_metal_has)": "Zn at 1.90 Å (4 O), Zn at 1.94 Å (4 O), Zn at 1.95 Å (4 O), Zn at 1.99 Å (4 O)", "initial-state_shift_in_r²SCAN_eV": -0.5, "cross-section_in_Mb_at_every_0.5_eV_from_528_eV": {"r²SCAN, whole hole": "0.00 0.00 0.00 0.00 0.00 0.01 0.05 0.12 0.22 0.37 0.56 0.70 0.75 0.77 0.72 0.64 0.65 0.78 0.87 0.97 1.02 0.93 0.83 0.73 0.60 0.55 0.57 0.54 0.47 0.42 0.39 0.38 0.37 0.37 0.41 0.44 0.43 0.41 0.43 0.45 0.43"}, "peaks_in_eV_(and_Mb)": {"r²SCAN, whole hole": "534.4 (0.77), 537.9 (1.03), 545.5 (0.44)", "r²SCAN, half a hole": "534.4 (0.75), 537.6 (1.08), 545.2 (0.53), 547.1 (0.53)", "LAK, whole hole": "534.3 (0.73), 537.8 (1.00), 547.4 (0.45)"}, "edge_eV": {"r²SCAN, whole hole": 532.13, "r²SCAN, half a hole": 531.97, "LAK, whole hole": 532.05}, "mean_energy_eV": {"r²SCAN, whole hole": 539.1, "r²SCAN, half a hole": 539.38, "LAK, whole hole": 539.06}}, {"O": "atom 81", "neighbours_(and_how_many_O_each_metal_has)": "Ga at 1.83 Å (4 O), Zn at 1.96 Å (4 O), Zn at 1.99 Å (4 O), Zn at 2.44 Å (5 O)", "initial-state_shift_in_r²SCAN_eV": -0.13, "cross-section_in_Mb_at_every_0.5_eV_from_528_eV": {"r²SCAN, whole hole": "0.00 0.00 0.00 0.00 0.00 0.01 0.03 0.09 0.23 0.45 0.68 0.79 0.89 0.96 0.93 0.83 0.80 0.80 0.77 0.72 0.73 0.79 0.84 0.77 0.58 0.47 0.47 0.49 0.48 0.43 0.36 0.31 0.31 0.33 0.35 0.36 0.36 0.35 0.36 0.36 0.35"}, "peaks_in_eV_(and_Mb)": {"r²SCAN, whole hole": "534.6 (0.97), 539.0 (0.84)", "r²SCAN, half a hole": "534.5 (0.98), 536.6 (0.95), 539.0 (1.07), 545.4 (0.44)", "LAK, whole hole": "534.5 (0.94), 538.7 (0.80), 541.5 (0.48)"}, "edge_eV": {"r²SCAN, whole hole": 532.05, "r²SCAN, half a hole": 531.96, "LAK, whole hole": 531.91}, "mean_energy_eV": {"r²SCAN, whole hole": 538.61, "r²SCAN, half a hole": 538.91, "LAK, whole hole": 538.54}}, {"O": "atom 79", "neighbours_(and_how_many_O_each_metal_has)": "Zn at 1.91 Å (4 O), Zn at 1.99 Å (4 O), Zn at 2.02 Å (4 O), Zn at 2.49 Å (5 O)", "initial-state_shift_in_r²SCAN_eV": -0.08, "cross-section_in_Mb_at_every_0.5_eV_from_528_eV": {"r²SCAN, whole hole": "0.00 0.00 0.00 0.00 0.00 0.02 0.09 0.28 0.58 0.84 0.95 1.01 1.00 0.87 0.71 0.67 0.67 0.62 0.62 0.67 0.64 0.54 0.50 0.53 0.52 0.49 0.44 0.39 0.37 0.37 0.37 0.34 0.32 0.32 0.35 0.37 0.37 0.38 0.41 0.45 0.48"}, "peaks_in_eV_(and_Mb)": {"r²SCAN, whole hole": "533.7 (1.02), 537.6 (0.68), 539.7 (0.53)", "r²SCAN, half a hole": "533.9 (1.16), 537.4 (0.86)", "LAK, whole hole": "533.5 (1.00), 537.6 (0.66)"}, "edge_eV": {"r²SCAN, whole hole": 531.44, "r²SCAN, half a hole": 531.26, "LAK, whole hole": 531.35}, "mean_energy_eV": {"r²SCAN, whole hole": 538.28, "r²SCAN, half a hole": 538.36, "LAK, whole hole": 538.24}}, {"O": "atom 110", "neighbours_(and_how_many_O_each_metal_has)": "Ga at 1.88 Å (4 O), Zn at 1.94 Å (4 O), Zn at 2.00 Å (4 O), Zn at 2.01 Å (4 O)", "initial-state_shift_in_r²SCAN_eV": 0.51, "cross-section_in_Mb_at_every_0.5_eV_from_528_eV": {"r²SCAN, whole hole": "0.00 0.00 0.00 0.00 0.00 0.00 0.00 0.01 0.05 0.13 0.27 0.47 0.66 0.81 0.95 1.07 1.20 1.38 1.35 1.19 1.10 1.05 0.91 0.67 0.49 0.38 0.31 0.29 0.31 0.32 0.30 0.28 0.31 0.33 0.33 0.32 0.32 0.33 0.33 0.36 0.37"}, "peaks_in_eV_(and_Mb)": {"r²SCAN, whole hole": "536.7 (1.40)", "r²SCAN, half a hole": "538.3 (1.53)", "LAK, whole hole": "536.6 (1.35)"}, "edge_eV": {"r²SCAN, whole hole": 532.94, "r²SCAN, half a hole": 532.82, "LAK, whole hole": 532.87}, "mean_energy_eV": {"r²SCAN, whole hole": 538.67, "r²SCAN, half a hole": 539.07, "LAK, whole hole": 538.62}}], "mean_spectrum_of_those_atoms": {"cross-section_in_Mb_at_every_0.5_eV_from_528_eV": {"r²SCAN, whole hole": "0.00 0.00 0.00 0.00 0.00 0.01 0.04 0.11 0.24 0.41 0.58 0.72 0.83 0.88 0.86 0.83 0.85 0.91 0.92 0.91 0.88 0.81 0.74 0.65 0.55 0.49 0.46 0.44 0.42 0.40 0.38 0.35 0.35 0.36 0.38 0.38 0.37 0.36 0.36 0.37 0.37", "r²SCAN, half a hole": "0.00 0.00 0.00 0.00 0.01 0.03 0.08 0.16 0.27 0.41 0.55 0.67 0.79 0.84 0.83 0.83 0.89 0.98 1.05 1.09 1.07 1.02 0.98 0.87 0.73 0.66 0.62 0.59 0.55 0.51 0.46 0.43 0.43 0.45 0.46 0.46 0.44 0.42 0.43 0.43 0.40", "LAK, whole hole": "0.00 0.00 0.00 0.00 0.00 0.01 0.05 0.14 0.28 0.45 0.61 0.73 0.81 0.84 0.81 0.79 0.82 0.87 0.88 0.88 0.85 0.77 0.70 0.62 0.52 0.47 0.44 0.42 0.40 0.39 0.37 0.35 0.34 0.35 0.37 0.37 0.37 0.36 0.35 0.36 0.36"}, "peaks_in_eV_(and_Mb)": {"r²SCAN, whole hole": "534.6 (0.88), 536.8 (0.92)", "r²SCAN, half a hole": "537.5 (1.09), 545.1 (0.46)", "LAK, whole hole": "534.4 (0.84), 536.7 (0.88)"}, "edge_eV": {"r²SCAN, whole hole": 532.03, "r²SCAN, half a hole": 531.9, "LAK, whole hole": 531.92}, "mean_energy_eV": {"r²SCAN, whole hole": 538.7, "r²SCAN, half a hole": 538.97, "LAK, whole hole": 538.64}}, "run_times": ["r²SCAN ground state, with core levels and field gradients, in VASP (150 atoms): 501 s on 16 vCPUs (Intel Xeon).", "r²SCAN single point with a core hole, and its absorption at that density, in VASP, 8 runs (150 atoms): 895 to 1,384 s each on 16 vCPUs (AMD EPYC, Intel Xeon).", "r²SCAN single point with half a core hole, and its absorption at that density, in VASP, 8 runs (150 atoms): 855 to 1,645 s each on 16 vCPUs (AMD EPYC, Intel Xeon).", "LAK single point with a core hole, and its absorption at that density, in VASP, 8 runs (150 atoms): 1,055 to 1,505 s each on 16 vCPUs (AMD EPYC, Intel Xeon).", "LAK ground state, with core levels and field gradients, in VASP (150 atoms): 666 s on 16 vCPUs (AMD EPYC)."]}